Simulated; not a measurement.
{"formula": "Y3MgFe8", "space_group": "R3m", "property": "Bader charges", "method": {"name": "r²SCAN, with Bader's analysis of the density", "program": "our DFT code", "known_error": "In our tests on over 100 crystals, our DFT code's and VASP's mean charges of an element differed by 0.01 e in the median, and by about 0.3 e at most, in perchlorates, where our DFT code's match a calculation with all the electrons."}, "notes": ["Sites are numbered by element in the order of the structure's list, and are given only where an element's atoms differ by 0.05 e or more.", "A Bader charge is not an oxidation state: in a salt it's usually smaller, and in an alloy it also counts how the atoms share the space.", "Our own script averages the atoms' charges, and gives any maximum of the density on a bond between two like atoms of a non-metal or metalloid to those atoms.", "Electrons between the atoms, as in an electride, count as an atom's unless the density has a maximum there.", "The remaining notes are on the crystal's structure and ground state.", "r²SCAN puts the magnetic metals Cr, Fe and Co too low in energy beside many of their compounds, so one that has been made can seem unstable, most of all where that element is among its competing phases.", "r²SCAN can give a metal moments that are too large, or that the real one lacks, and can choose the wrong order."], "values": {"mean_charges_e": {"Y": 1.42, "Mg": 1.49, "Fe": -0.72}, "charges_of_unlike_sites_e": {"Fe1": -0.77, "Fe2": -0.66, "Fe3": -0.71, "Fe4": -0.73}, "mean_basin_volumes_Å3": {"Y": 15.1, "Mg": 6.5, "Fe": 17.8}}, "structure": {"cell": {"a": 5.16, "c": 25.255}, "sites": [["Y", "3a", 0, 0, 0], ["Y", "3a", 0, 0, 0.1264], ["Y", "3a", 0, 0, 0.5049], ["Mg", "3a", 0, 0, 0.6284], ["Fe", "3a", 0, 0, 0.3155], ["Fe", "3a", 0, 0, 0.8147], ["Fe", "9b", 0.1654, 0.8346, 0.3972], ["Fe", "9b", 0.1665, 0.8335, 0.899]], "relaxed_in": "r²SCAN", "starting_structure": "a calculated one from the Alexandria database"}, "ground_state": {"method": "r²SCAN", "program": "our DFT code", "energy_above_hull_meV_per_atom": 89, "magnetic_order": "ferrimagnetic"}, "run_times": {"this_property": ["Our DFT code, r²SCAN single point with Bader charges (12 atoms, 512 k-points, spin-polarised): 65 s on 16 vCPUs (AMD EPYC)."]}}